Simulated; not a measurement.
{"formula": "CoSbS", "space_group": "Pbca", "property": "infrared spectrum", "method": {"name": "r²SCAN, from the harmonic vibrations at Γ and the Born charges", "program": "dft", "known_error": "In our tests of r²SCAN on 200 measured infrared and Raman lines of 41 crystals, half of the frequencies were within 1.6% and nine in ten within 7%, soft ones worst, but no intensity was compared with a measurement."}, "notes": ["By symmetry, the optical modes are 9Ag + 9B1g + 9B2g + 9B3g, seen in Raman spectra alone; 8B1u + 8B2u + 8B3u, seen in infrared spectra alone; and 9Au, seen in neither.", "Only a few kinds of bond are examined in naming a mode's motion, so it may also stretch others.", "The lines are at their harmonic, transverse frequencies. Stability away from Γ wasn't calculated. Intensities are areas, averaged over directions and for a mole of the formula as it's written. A relative one has the largest as 100, and is null where symmetry forbids the line. Brackets give the direction of the field that is absorbed. Only the main shares of the kinetic energy are given.", "The values leave out spin–orbit coupling."], "caution": "The crystal's structure or ground state is in some doubt; see the notes after the results.", "values": {"infrared_active_lines": 24, "strongest_line_cm-1": 212, "its_intensity_km_per_mol": 159, "total_intensity_km_per_mol": 859, "highest_polar_longitudinal_frequency_cm-1": 367, "lines": [{"frequency_cm-1": 76, "symmetry": "Ag", "relative_intensity": null, "raman_active": true, "kinetic_energy": "Sb 74%, Co 18%"}, {"frequency_cm-1": 84, "symmetry": "B1g", "relative_intensity": null, "raman_active": true, "kinetic_energy": "Sb 77%, Co 18%"}, {"frequency_cm-1": 89, "symmetry": "B1u (∥ c)", "relative_intensity": 0, "raman_active": false, "kinetic_energy": "Sb 59%, Co 24%, S 17%"}, {"frequency_cm-1": 99, "symmetry": "Au", "relative_intensity": null, "raman_active": false, "kinetic_energy": "Sb 53%, Co 27%, S 20%"}, {"frequency_cm-1": 115, "symmetry": "B2g", "relative_intensity": null, "raman_active": true, "kinetic_energy": "Sb 87%"}, {"frequency_cm-1": 118, "symmetry": "B3g", "relative_intensity": null, "raman_active": true, "kinetic_energy": "Sb 79%"}, {"frequency_cm-1": 123, "symmetry": "Ag", "relative_intensity": null, "raman_active": true, "kinetic_energy": "Sb 85%"}, {"frequency_cm-1": 128, "symmetry": "B3u (∥ a)", "relative_intensity": 2, "raman_active": false, "kinetic_energy": "Sb 81%"}, {"frequency_cm-1": 131, "symmetry": "B2u (∥ b)", "relative_intensity": 5, "raman_active": false, "kinetic_energy": "Sb 89%"}, {"frequency_cm-1": 135, "symmetry": "Au", "relative_intensity": null, "raman_active": false, "kinetic_energy": "Sb 81%, Co 16%"}, {"frequency_cm-1": 136, "symmetry": "B3g", "relative_intensity": null, "raman_active": true, "kinetic_energy": "Sb 80%, Co 19%"}, {"frequency_cm-1": 138, "symmetry": "B2g", "relative_intensity": null, "raman_active": true, "kinetic_energy": "Sb 78%, Co 18%"}, {"frequency_cm-1": 139, "symmetry": "B1g", "relative_intensity": null, "raman_active": true, "kinetic_energy": "Sb 95%"}, {"frequency_cm-1": 141, "symmetry": "Au", "relative_intensity": null, "raman_active": false, "kinetic_energy": "Sb 86%"}, {"frequency_cm-1": 148, "symmetry": "B2g", "relative_intensity": null, "raman_active": true, "kinetic_energy": "Sb 83%, Co 16%"}, {"frequency_cm-1": 150, "symmetry": "B2u (∥ b)", "relative_intensity": 1, "raman_active": false, "kinetic_energy": "Sb 93%"}, {"frequency_cm-1": 158, "symmetry": "Ag", "relative_intensity": null, "raman_active": true, "kinetic_energy": "Sb 97%"}, {"frequency_cm-1": 163, "symmetry": "B3g", "relative_intensity": null, "raman_active": true, "kinetic_energy": "Sb 92%"}, {"frequency_cm-1": 170, "symmetry": "B1u (∥ c)", "relative_intensity": 4, "raman_active": false, "kinetic_energy": "Sb 95%"}, {"frequency_cm-1": 171, "symmetry": "B1g", "relative_intensity": null, "raman_active": true, "kinetic_energy": "Sb 86%"}, {"frequency_cm-1": 175, "symmetry": "B3u (∥ a)", "relative_intensity": 27, "raman_active": false, "kinetic_energy": "Sb 86%"}, {"frequency_cm-1": 192, "symmetry": "B2u (∥ b)", "relative_intensity": 28, "raman_active": false, "kinetic_energy": "Co 54%, S 32%"}, {"frequency_cm-1": 195, "symmetry": "Au", "relative_intensity": null, "raman_active": false, "kinetic_energy": "Co 55%, Sb 29%, S 16%"}, {"frequency_cm-1": 197, "symmetry": "B1u (∥ c)", "relative_intensity": 0, "raman_active": false, "kinetic_energy": "Sb 41%, Co 36%, S 23%"}, {"frequency_cm-1": 206, "symmetry": "B3u (∥ a)", "relative_intensity": 73, "raman_active": false, "kinetic_energy": "Sb 42%, Co 32%, S 26%"}, {"frequency_cm-1": 212, "symmetry": "B2u (∥ b)", "relative_intensity": 100, "raman_active": false, "kinetic_energy": "Co 43%, Sb 31%, S 26%"}, {"frequency_cm-1": 217, "symmetry": "B3g", "relative_intensity": null, "raman_active": true, "kinetic_energy": "Co 52%, S 27%, Sb 21%"}, {"frequency_cm-1": 221, "symmetry": "B2g", "relative_intensity": null, "raman_active": true, "kinetic_energy": "Co 73%, S 18%"}, {"frequency_cm-1": 225, "symmetry": "B1g", "relative_intensity": null, "raman_active": true, "kinetic_energy": "Co 79%"}, {"frequency_cm-1": 228, "symmetry": "B3u (∥ a)", "relative_intensity": 0, "raman_active": false, "kinetic_energy": "Co 83%"}, {"frequency_cm-1": 228, "symmetry": "Ag", "relative_intensity": null, "raman_active": true, "kinetic_energy": "Co 65%, S 20%, Sb 16%"}, {"frequency_cm-1": 232, "symmetry": "B1u (∥ c)", "relative_intensity": 80, "raman_active": false, "kinetic_energy": "Co 54%, Sb 32%"}, {"frequency_cm-1": 232, "symmetry": "B3g", "relative_intensity": null, "raman_active": true, "kinetic_energy": "Co 76%, S 20%"}, {"frequency_cm-1": 233, "symmetry": "Au", "relative_intensity": null, "raman_active": false, "kinetic_energy": "Co 62%, Sb 24%"}, {"frequency_cm-1": 234, "symmetry": "Ag", "relative_intensity": null, "raman_active": true, "kinetic_energy": "Co 49%, S 28%, Sb 23%"}, {"frequency_cm-1": 238, "symmetry": "B3u (∥ a)", "relative_intensity": 34, "raman_active": false, "kinetic_energy": "Co 74%, Sb 21%"}, {"frequency_cm-1": 242, "symmetry": "B2g", "relative_intensity": null, "raman_active": true, "kinetic_energy": "Co 79%, Sb 19%"}, {"frequency_cm-1": 244, "symmetry": "Au", "relative_intensity": null, "raman_active": false, "kinetic_energy": "Co 74%, Sb 21%"}, {"frequency_cm-1": 246, "symmetry": "B1g", "relative_intensity": null, "raman_active": true, "kinetic_energy": "Co 80%"}, {"frequency_cm-1": 249, "symmetry": "B1u (∥ c)", "relative_intensity": 16, "raman_active": false, "kinetic_energy": "Co 85%"}, {"frequency_cm-1": 249, "symmetry": "B2u (∥ b)", "relative_intensity": 1, "raman_active": false, "kinetic_energy": "Co 89%"}, {"frequency_cm-1": 249, "symmetry": "Ag", "relative_intensity": null, "raman_active": true, "kinetic_energy": "Co 95%"}, {"frequency_cm-1": 262, "symmetry": "B2g", "relative_intensity": null, "raman_active": true, "kinetic_energy": "Co 75%, Sb 18%"}, {"frequency_cm-1": 264, "symmetry": "B1g", "relative_intensity": null, "raman_active": true, "kinetic_energy": "Co 81%"}, {"frequency_cm-1": 270, "symmetry": "B3g", "relative_intensity": null, "raman_active": true, "kinetic_energy": "Co 72%, Sb 17%"}, {"frequency_cm-1": 302, "symmetry": "Ag", "relative_intensity": null, "raman_active": true, "kinetic_energy": "S 71%, Co 27%", "motion": "stretches Co–S"}, {"frequency_cm-1": 305, "symmetry": "B1u (∥ c)", "relative_intensity": 8, "raman_active": false, "kinetic_energy": "S 76%, Co 24%", "motion": "stretches Co–S"}, {"frequency_cm-1": 305, "symmetry": "B3g", "relative_intensity": null, "raman_active": true, "kinetic_energy": "S 68%, Co 32%", "motion": "stretches Co–S"}, {"frequency_cm-1": 309, "symmetry": "B1g", "relative_intensity": null, "raman_active": true, "kinetic_energy": "S 81%, Co 18%", "motion": "stretches Co–S"}, {"frequency_cm-1": 310, "symmetry": "B2g", "relative_intensity": null, "raman_active": true, "kinetic_energy": "S 80%, Co 19%", "motion": "stretches Co–S"}, {"frequency_cm-1": 312, "symmetry": "B2u (∥ b)", "relative_intensity": 12, "raman_active": false, "kinetic_energy": "S 69%, Co 30%", "motion": "stretches Co–S"}, {"frequency_cm-1": 314, "symmetry": "Ag", "relative_intensity": null, "raman_active": true, "kinetic_energy": "S 67%, Co 32%", "motion": "stretches Co–S"}, {"frequency_cm-1": 314, "symmetry": "B3g", "relative_intensity": null, "raman_active": true, "kinetic_energy": "S 67%, Co 31%", "motion": "stretches Co–S"}, {"frequency_cm-1": 316, "symmetry": "B3u (∥ a)", "relative_intensity": 33, "raman_active": false, "kinetic_energy": "S 64%, Co 34%", "motion": "stretches Co–S"}, {"frequency_cm-1": 319, "symmetry": "Au", "relative_intensity": null, "raman_active": false, "kinetic_energy": "S 69%, Co 30%", "motion": "stretches Co–S"}, {"frequency_cm-1": 329, "symmetry": "Au", "relative_intensity": null, "raman_active": false, "kinetic_energy": "S 84%, Co 16%", "motion": "stretches Co–S"}, {"frequency_cm-1": 332, "symmetry": "B3g", "relative_intensity": null, "raman_active": true, "kinetic_energy": "S 93%", "motion": "stretches Co–S"}, {"frequency_cm-1": 334, "symmetry": "Ag", "relative_intensity": null, "raman_active": true, "kinetic_energy": "S 96%", "motion": "stretches Co–S"}, {"frequency_cm-1": 335, "symmetry": "B1g", "relative_intensity": null, "raman_active": true, "kinetic_energy": "S 91%", "motion": "stretches Co–S"}, {"frequency_cm-1": 337, "symmetry": "B3u (∥ a)", "relative_intensity": 28, "raman_active": false, "kinetic_energy": "S 78%, Co 21%", "motion": "stretches Co–S"}, {"frequency_cm-1": 339, "symmetry": "B2g", "relative_intensity": null, "raman_active": true, "kinetic_energy": "S 89%", "motion": "stretches Co–S"}, {"frequency_cm-1": 340, "symmetry": "B2u (∥ b)", "relative_intensity": 18, "raman_active": false, "kinetic_energy": "S 76%, Co 22%", "motion": "stretches Co–S"}, {"frequency_cm-1": 341, "symmetry": "B1u (∥ c)", "relative_intensity": 14, "raman_active": false, "kinetic_energy": "S 75%, Co 24%", "motion": "stretches Co–S"}, {"frequency_cm-1": 346, "symmetry": "Au", "relative_intensity": null, "raman_active": false, "kinetic_energy": "S 85%"}, {"frequency_cm-1": 348, "symmetry": "B3u (∥ a)", "relative_intensity": 12, "raman_active": false, "kinetic_energy": "S 87%"}, {"frequency_cm-1": 360, "symmetry": "B1g", "relative_intensity": null, "raman_active": true, "kinetic_energy": "S 91%"}, {"frequency_cm-1": 361, "symmetry": "B2u (∥ b)", "relative_intensity": 7, "raman_active": false, "kinetic_energy": "S 77%, Co 22%", "motion": "stretches Co–S"}, {"frequency_cm-1": 362, "symmetry": "B2g", "relative_intensity": null, "raman_active": true, "kinetic_energy": "S 91%"}, {"frequency_cm-1": 363, "symmetry": "B1u (∥ c)", "relative_intensity": 32, "raman_active": false, "kinetic_energy": "S 77%, Co 21%", "motion": "stretches Co–S"}]}, "structure": {"cell": {"a": 5.822, "b": 5.947, "c": 11.643}, "sites": [["Co", "8c", 0.0138, 0.166, 0.1155], ["Sb", "8c", 0.1195, 0.0499, 0.3201], ["S", "8c", 0.1319, 0.6883, 0.5652]], "relaxed_in": "r²SCAN", "starting_structure": "a measured one from the Crystallography Open Database"}, "ground_state": {"method": "r²SCAN", "program": "dft", "energy_above_hull_meV_per_atom": 0, "magnetic_order": "none"}, "notes_on_the_results": {"notes": ["The Born charges, as means over directions and each element's atoms, are −3.37 for Co, 3.17 for Sb and 0.20 for S. A line's dipole needn't follow from the mean Born charges, since their principal values run from 2.58 to 3.88 for Sb and from −0.55 to 0.76 for S.", "The remaining notes are on the crystal's structure and ground state.", "Without spin–orbit coupling, a narrow gap in r²SCAN of a compound of Sb, Te, Hg or Tl can be too wide as well as too narrow."]}, "run_times": {"this_property": ["r²SCAN DFPT Γ-point phonons, permittivity and Born charges with their ground state (24 atoms, 100 k-points, further k-points of its own for the field's response): 5.2 min on 16 vCPUs (Intel Xeon)."]}}